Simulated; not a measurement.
{"formula": "CaSiO3", "space_group": "P-1", "property": "point defect", "of": {"defect": "Fe on Ca's site", "site": ["Ca", "2i", 0.0289, 0.2509, 0.0054]}, "method": {"name": "r²SCAN supercell at one k-point, searched from several starting structures in PBEsol, corrected for its size, and set against HSE06's band edges", "program": "VASP 6.6.1, with our DFT code for the band edges and the permittivity, and pydefect 0.10.1 for the correction", "known_error": "Twenty-nine levels of Ti to Cu, nearly all in tetrahedral semiconductors, were 0.2 eV from measured ones on average, but both in gaps of over 3.5 eV were 0.8 too high; formation energies were 0.5 eV off for Schottky and Frenkel pairs, nearly all in halides, and a like calculation of neutral oxygen vacancies was 0.8 eV off."}, "notes": ["An electron that might trap itself beside it wasn't sought. Only the nearest neighbours are listed, so longer bonds may be left out.", "The remaining notes are on the crystal's structure and ground state.", "The gap in r²SCAN is typically 20 to 30% too narrow, by our tests."], "caution": "Some of these results are doubtful; see the notes after them.", "structure": {"cell": {"a": 7.075, "b": 7.32, "c": 7.925, "alpha": 103.42, "beta": 95.33, "gamma": 90.05}, "sites": [["Ca", "2i", 0.0289, 0.2509, 0.0054], ["Ca", "2i", 0.2602, 0.9235, 0.6996], ["Ca", "2i", 0.2633, 0.4293, 0.7039], ["Si", "2i", 0.2302, 0.5462, 0.3152], ["Si", "2i", 0.2308, 0.1119, 0.3149], ["Si", "2i", 0.4434, 0.7763, 0.103], ["O", "2i", 0.0346, 0.5634, 0.1983], ["O", "2i", 0.0357, 0.036, 0.1963], ["O", "2i", 0.2348, 0.1266, 0.5183], ["O", "2i", 0.2358, 0.6328, 0.5199], ["O", "2i", 0.2724, 0.3208, 0.2801], ["O", "2i", 0.2998, 0.731, 0.9288], ["O", "2i", 0.3298, 0.2267, 0.9021], ["O", "2i", 0.4063, 0.6293, 0.2296], ["O", "2i", 0.4075, 0.9877, 0.2273]], "relaxed_in": "r²SCAN", "starting_structure": "a measured one from the Crystallography Open Database"}, "values": {"stable_charges": null, "transition_levels": null, "formation_energy_with_fermi_level_at_valence_band_top_eV": null, "formation_energy_with_fermi_level_in_mid_gap_eV": null}, "ground_state": {"method": "r²SCAN", "program": "our DFT code", "energy_above_hull_meV_per_atom": 0, "magnetic_order": "none"}, "notes_on_the_results": {"notes": ["Charges from +2 to −4 were calculated, in a supercell of 60 atoms whose images lie 9.5 Å apart. There, at one mean-value k-point, away from Γ, VASP relaxed 44 defect structures with PBEsol, and then, with r²SCAN, the best at each charge that the defect held. A relaxation stops, often at its first step in the second functional, once it is predicted to gain under 4 meV more in the first or 8 meV in the second, and that gain is counted. One that runs out of steps may have up to 50 meV left. The size correction (after Kumagai and Oba) uses a static permittivity of 6.8 to 7.3 by axis. Of three sites it is on the one that is lowest at a charge of 0, by 0.41 and 0.52 eV in PBEsol. Its other charges were started only there, and on another site its levels may differ.", "The band edges are HSE06's, by our DFT code, 6.7 eV apart. Aligned by the mean electrostatic potential, HSE06's valence-band top lies 0.80 eV below r²SCAN's, and its conduction-band bottom 0.30 eV above r²SCAN's, whose gap is 5.56 eV with the supercell's settings. Unless it is said below, a deep level stays put while those edges move, so its depth changes by that edge's shift.", "The defect's levels aren't settled, since at a charge of −4 the whole cell rearranged. Started from the same rearrangement, the perfect supercell gains nothing that matters in PBEsol, so the rearrangement is the defect's own, and reaches too far for this cell.", "The study goes on without counting those runs of the defect, so none of the numbers below is settled. As the Fermi level rises through the gap, the defect's charge goes from +2 to +1, then 0, then −1. (+2/+1) lies 0.09 eV above the valence-band top and 6.57 eV below the conduction-band bottom. (+1/0) lies 2.85 eV above the valence-band top and 3.82 eV below the conduction-band bottom. (0/−1) lies 6.08 eV above the valence-band top and 0.58 eV below the conduction-band bottom.", "At a charge of 0, with four unpaired electrons and 95% of the atoms' spin on one Fe, it has 6 O at 2.13 to 2.48 Å, where Ca had 7 O at 2.34 to 2.60 Å (of which 1 O is now 3.27 Å away), and lies 0.3 Å off the site. At a charge of −1, with three unpaired electrons and 97% of the atoms' spin on one Fe, it has 5 O at 2.20 to 2.49 Å, where Ca had 7 O at 2.34 to 2.60 Å (of which 2 O are now 2.75 to 3.38 Å away), and lies 0.5 Å off the site. At a charge of +1, with five unpaired electrons and 87% of the atoms' spin on one Fe, it has 6 O at 2.02 to 2.44 Å, where Ca had 7 O at 2.34 to 2.60 Å (of which 1 O is now 3.36 Å away), and lies 0.3 Å off the site. At a charge of +2, with four unpaired electrons and 88% of the atoms' spin on one Fe, it has 6 O at 1.89 to 2.49 Å, where Ca had 7 O at 2.34 to 2.60 Å (of which 1 O is now 3.44 Å away), and lies 0.3 Å off the site.", "Formation energy, not settled: 0.61 eV with the Fermi level in mid-gap (−2.33 eV at the valence-band top and 0.03 eV at the conduction-band bottom), under the conditions of growth that favour the defect most, with chemical potentials, counted from the elements at 0 K, of 0.00 eV for Fe and −4.45 eV for Ca, in equilibrium with elemental Fe, solid SiO₂ from the Materials Project and solid Fe₃O₄ from the Materials Project. Where the energy is below zero, the defect would form until it had moved the Fermi level.", "At a charge of +1 the defect can capture an electron from the conduction-band bottom, which frees 3.82 eV. Its luminescence isn't settled, since its levels aren't, so these numbers are only for information. The atoms then move, by 2.1 amu^½ Å in mass-weighted distance, and give 1.19 eV to phonons, so the emission peaks at 2.63 eV. Of that relaxation, 0.47 eV is the correction for the cell's size, mostly for the ions' polarisation beyond it. The motion and its forces are only those within the cell. By the forces that set off that motion, the phonons' mean energy is 74 meV, and so the Huang–Rhys factor is 16. That makes the band 0.70 eV wide at half its height in the cold, and 0.74 eV at 300 K. The two states' parabolas cross 1.5 eV up, which is the classical barrier to capture without light. Any error in HSE06's gap passes into these energies.", "At a charge of −4 at least one starting structure didn't settle, or rearranged the whole cell, and is left out. Where Fe has a partly filled d or f shell, its levels are less sure, since r²SCAN misplaces such a shell. That near the valence-band top, and at so high a charge, (+2/+1) may not lie in the gap at all, given the error of the correction for the cell's size.", "These further numbers aren't settled. Another state at a charge of −4 isn't counted, since the whole cell rearranged. If it is counted, then by r²SCAN's own states, at +2, +1, 0, −1, −2, −3 and −4, the uncounted state at a charge of −4 misses being stable by 0.89 eV."]}, "run_times": {"this_property": ["Our DFT code, r²SCAN single point (30 atoms, 24 k-points): 17 s on 4 vCPUs (AMD EPYC).", "Our DFT code, HSE06 single point with band energies (30 atoms, 18 k-points, bands at 1 k-point): 2.3 min on 16 vCPUs (AMD EPYC).", "Our DFT code, r²SCAN single point with band energies (30 atoms, 48 k-points, bands at 4 k-points): 10 s on 16 vCPUs (AMD EPYC).", "Our DFT code, r²SCAN DFPT Γ-point phonons, permittivity and Born charges with their ground state (30 atoms, 24 k-points, further k-points of its own for the field's response): 79 s on 16 vCPUs (Intel Xeon).", "pydefect, finite-size charge corrections, 47 runs: 2 to 7 s each on 4 vCPUs, summing to 1.9 min.", "Its runs, timed or not, include those on the perfect crystal, and any on an element, but not those behind its hull of competing phases."]}}